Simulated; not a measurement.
{"formula": "RbNaAs2O6", "space_group": "C2/c", "property": "Bader charges", "method": {"name": "r²SCAN, with Bader's analysis of the density", "program": "our DFT code", "known_error": "In our tests on over 100 crystals, our DFT code's and VASP's mean charges of an element differed by 0.01 e in the median, and by about 0.3 e at most, in perchlorates, where our DFT code's match a calculation with all the electrons."}, "notes": ["A Bader charge is not an oxidation state: in a salt it's usually smaller, and in an alloy it also counts how the atoms share the space.", "Our own script averages the atoms' charges, and gives any maximum of the density on a bond between two like atoms of a non-metal or metalloid to those atoms.", "The remaining notes are on the crystal's structure and ground state.", "The gap in r²SCAN is typically 20 to 30% too narrow, by our tests."], "structure": {"cell": {"a": 11.158, "b": 11.969, "c": 4.887, "beta": 93.06}, "sites": [["Rb", "4e", 0, 0.1144, 0.25], ["Na", "4e", 0, 0.6729, 0.25], ["As", "8f", 0.2139, 0.4167, 0.2431], ["O", "8f", 0.1222, 0.3172, 0.1416], ["O", "8f", 0.1401, 0.0966, 0.7545], ["O", "8f", 0.1681, 0.4556, 0.5743]], "relaxed_in": "r²SCAN", "starting_structure": "a calculated one from the Alexandria database"}, "values": {"mean_charges_e": {"Rb": 0.89, "Na": 0.91, "As": 2.75, "O": -1.22}, "mean_basin_volumes_Å3": {"Rb": 24.2, "Na": 10.2, "As": 8.7, "O": 18.5}}, "ground_state": {"method": "r²SCAN", "program": "our DFT code", "energy_above_hull_meV_per_atom": 44, "magnetic_order": "none"}, "run_times": {"this_property": ["Our DFT code, r²SCAN single point with Bader charges (20 atoms, 135 k-points): 16 s on 16 vCPUs (Intel Xeon)."]}}